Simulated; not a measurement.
{"formula": "AmBrF", "space_group": "P4/nmm", "property": "band gap", "method": {"name": "HSE06, without phonons or spin–orbit coupling", "program": "our DFT code", "known_error": "We have no test on such magnets, and in our tests on four magnetic dioxides of actinides HSE06 missed the measured gap by 0.3 eV on average."}, "notes": ["Whether the gap is direct is judged in the zone of the magnetic cell, which is twice as large as the crystal's primitive cell and folds its bands.", "With americium this gap may depend on the code: in our one test, of its diiodide, VASP's was 0.4 eV narrower than our DFT code's.", "Spin–orbit coupling, which is left out, splits a partly filled f shell, and may change this gap markedly.", "The remaining notes are on the crystal's structure and ground state.", "Nearly all the compounds of Am from which the hull is built are copies of like elements' compounds, so a missing competing phase is likelier than usual.", "In our tests against measurement, r²SCAN bound trivalent americium too weakly, by about 0.8 eV for each Am atom, and tetravalent by 0.4. So it can make americium divalent where it really isn't.", "r²SCAN puts the filled 5f levels of americium too high and the empty ones too low, so the real gap may be much wider than r²SCAN's, as it was by 1.5 to 2 eV in our tests of three dioxides.", "r²SCAN can choose the wrong magnetic order, or give one to a crystal that really has none."], "values": {"band_gap_eV": 2.46, "gap_type": "indirect", "least_direct_gap_eV": 2.51, "band_gap_with_spin_orbit_eV": null}, "structure": {"origin_choice": 2, "cell": {"a": 4.208, "c": 7.337}, "sites": [["Am", "2c", 0.25, 0.25, 0.1964], ["Br", "2c", 0.25, 0.25, 0.6476], ["F", "2a", 0.75, 0.25, 0]], "relaxed_in": "r²SCAN", "starting_structure": "a guess, made by putting other elements into another crystal's structure, with its cell estimated from like compounds, by learned potentials and a fit to DFT's volumes"}, "ground_state": {"method": "r²SCAN", "program": "our DFT code", "energy_above_hull_meV_per_atom": 0, "band_gap_eV": 1.33, "band_gap_with_spin_orbit_eV": 0.71, "magnetic_order": "antiferromagnetic"}, "notes_on_the_results": {"notes": ["HSE06 with spin–orbit coupling isn't set up here for magnets. The change that the coupling makes in r²SCAN would leave a gap of 1.84 eV, but what it does to this partly filled shell there needn't hold in HSE06."]}, "run_times": {"this_property": ["Our DFT code, HSE06 single point (12 atoms, 32 k-points, spin-polarised): 2.1 min on 16 vCPUs (Intel Xeon)."]}}